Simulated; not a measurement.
{"formula": "SrAl5", "space_group": "P6/mmm", "property": "electric field gradients and quadrupole couplings", "method": {"name": "r²SCAN", "program": "dft", "known_error": "In our tests on 74 crystals, 83 quadrupole couplings of various elements lay typically 10% from the measured ones, and within 25% four times in five, though small ones can be far off."}, "notes": ["The gradients are for atoms at rest. Vzz is the tensor's principal value of largest size. A coupling is the size of eQVzz/h, for the isotope's tabulated quadrupole moment Q (Stone, IAEA, INDC(NDS)-0833, 2021). A site's number counts its element's sites in the structure's order."], "caution": "Some of these results are doubtful; see the notes after them.", "values": {"sites": {"Sr": {"Vzz_1e21_V_per_m2": 2.34, "asymmetry": 0.0, "isotope": "87Sr", "quadrupole_coupling_size_MHz": 17.3, "highest_NQR_line_MHz": 2.88}, "Al1": {"Vzz_1e21_V_per_m2": -1.35, "asymmetry": 0.0, "Vzz_axis": "along c", "isotope": "27Al", "quadrupole_coupling_size_MHz": 4.78, "highest_NQR_line_MHz": 1.43}, "Al2": {"Vzz_1e21_V_per_m2": -0.15, "asymmetry": 0.2, "Vzz_axis": "along c", "isotope": "27Al", "quadrupole_coupling_size_MHz": 0.532, "highest_NQR_line_MHz": 0.158}}}, "structure": {"cell": {"a": 5.74, "c": 4.345}, "sites": [["Sr", "1a", 0, 0, 0], ["Al", "2c", "1/3", "2/3", 0], ["Al", "3g", 0.5, 0, 0.5]], "relaxed_in": "r²SCAN", "starting_structure": "a calculated one from the Open Quantum Materials Database"}, "ground_state": {"method": "r²SCAN", "program": "dft", "energy_above_hull_meV_per_atom": 63, "magnetic_order": "none"}, "notes_on_the_results": {"notes": ["At Al2, a coarser mesh of k-points changes the gradient by 11%.", "By Löwdin's projections, Al1's p orbital along the axis of Vzz holds 0.71 electrons, and the two across it 0.69 each on average; Al2's p orbital along the axis of Vzz holds 0.70 electrons, and the two across it 0.72 each on average. These counts move charge from anions to cations, so they compare only between sites with like neighbours, and to about 0.03 electron. In our tests an imbalance of under 0.2 electron followed the gradient poorly.", "At Sr, a coarser mesh of k-points may change the gradient by up to a quarter, or by 0.04 × 10²¹ V/m² where it is small."]}, "run_times": {"this_property": ["r²SCAN single point with electric field gradients, 2 runs (6 atoms): 9 s (1,815 k-points) and 10 s (3,724 k-points) on 4 vCPUs (AMD EPYC).", "r²SCAN single point (6 atoms, 891 k-points): 7 s on 4 vCPUs (AMD EPYC).", "Together these used 1.7 vCPU-minutes."]}}